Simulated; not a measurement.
{"formula": "BaRu2Ge2B", "space_group": "P4/mmm", "property": "optical response and colour of a metal", "method": {"name": "r²SCAN", "program": "dft", "known_error": "In our tests on 21 metals, its reflectance near 633 nm missed the measured one by 4 percentage points in the median, but by 19 to 28 in copper, TiN and AuAl₂, and in an earlier test by 38 in VN."}, "notes": ["The spectrum is that of independent particles, without local fields or spin–orbit coupling. The free electrons' damping isn't calculated, but taken as 0.1 eV. The transitions between bands are smeared by 0.1 eV, and their lifetimes, which would smooth peaks and dips, are left out.", "A reflectance is a flat surface's at normal incidence, and the colour is that of its mirror reflection in daylight. They and ε are means over polarisations. The film is free-standing and has that mean ε, and the sunlight is AM1.5G. The sphere is far smaller than the wavelength, and a value for a range is a mean over photon energy. The dip is the lowest clear local minimum from 390 to 750 nm, and its place is only rough.", "The lowest plasmon is taken as the first energy at which ε₁ rises through zero with an ε₂ under 2, or under 5 if that zero is sharp. The strongest peak of energy loss can lie far higher. Over 8 eV ε₁ often grazes zero, so the plasmon can be many eV wide, and another zero could have counted. Its energy hasn't been tested against measurement."], "values": {"unscreened_plasma_energy_of_free_electrons_eV": 3.46, "least_unscreened_plasma_energy_over_polarisations_eV": 2.73, "polarisation_of_plasmon_and_onset": "across c", "lowest_plasmon_eV": 13.43, "interband_onset_eV": null, "reflectance_percent": {"450 nm": 33, "550 nm": 42, "633 nm": 46, "650 nm": 47}, "permittivity_at_633_nm": {"ε1": 1.4, "ε2": 14}, "dip_in_reflectance": {"wavelength_nm": 460, "reflectance_percent": 33}, "interband_ε2": {"0.5 eV": 17, "0.75 eV": 25, "1 eV": 22, "1.25 eV": 22, "1.5 eV": 23, "2 eV": 13, "3 eV": 10, "5 eV": 10}, "colour_CIELAB": {"L*": 71, "a*": 3, "b*": 10, "C*": 10}, "sunlight_absorbed_by_an_opaque_piece_percent": 51, "daylight_through_a_10_nm_film_percent": 37, "width_of_hyperbolic_range_eV": 0.0, "absorption_of_a_small_sphere_in_water_um2_per_um3": {"400 to 700 nm": 17, "700 to 1350 nm": 5.8}, "mean_interband_ε2_from_800_to_2500_nm": 23}, "structure": {"cell": {"a": 4.174, "c": 6.377}, "sites": [["Ba", "1a", 0, 0, 0], ["Ru", "2e", 0, 0.5, 0.5], ["Ge", "2h", 0.5, 0.5, 0.2684], ["B", "1b", 0, 0, 0.5]], "relaxed_in": "r²SCAN", "starting_structure": "a calculated one from the Alexandria database"}, "ground_state": {"method": "r²SCAN", "program": "dft", "energy_above_hull_meV_per_atom": 58, "magnetic_order": "none"}, "notes_on_the_results": {"notes": ["The free electrons' plasma energy is 3.46 eV (3.8 across c and 2.7 along c). The plasmon is given for light polarised across c, where the crystal conducts best. That polarisation's ε₁ first rises through zero at 0.75 eV, but with an ε₂ of 16 that is too damped to count as a plasmon. The lowest zero that is sharp, or has little loss, is the plasmon at 13.43 eV.", "Up to 8 eV, the mean ε₂ of the transitions between bands has local peaks of 25 at 0.8 eV, 26 at 1.4 eV, 12 at 3.2 eV and 11 at 4.6 eV. For light polarised across c, the ε₂ of the transitions between bands is already over 1 at 0.3 eV, the lowest energy that is looked at, so no onset is given. A clear window, in which it stays under 1 just above the plasmon, is looked for only where the plasmon lies under 5 eV.", "At 633 nm, by axis, ε is 2.9 + 15i across c and −1.4 + 11i along c.", "Between 0.5 and 5 eV, a small sphere of it in water absorbs with its most prominent peak at 2.52 eV, where its cross-section for each volume is 20 μm² per μm³ and ε is 2.3 + 9.0i for the polarisation that absorbs most. By 5 eV that cross-section has risen further, to 49. The sphere's plasmon needs ε₁ near −3.5 and a small ε₂.", "From 0.92 eV to 2.15 eV, ε₁ is negative for one polarisation and positive for another, and that is the widest of several such stretches. But to count as hyperbolic it has to be larger in size than ε₂ in both, and no such range is 0.05 eV wide. Within that stretch it comes nearest at 1.43 eV, where ε is 9.1 + 27i across c and −8.0 + 24i along c."]}, "run_times": {"this_property": ["r²SCAN single point with independent-particle optics (6 atoms, 512 k-points, 86 bands, k·p interpolation between the k-points): 54 s on 4 vCPUs (AMD EPYC)."]}}